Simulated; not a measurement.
{"formula": "BiVO4", "space_group": "Pbcn", "property": "shifts of the vibrations at Γ with pressure", "method": {"name": "harmonic modes at Γ, from force constants by perturbation theory in r²SCAN, in cells with 2% less and more volume, with the shape and atoms relaxed", "program": "The DFT code, with our own scripts for the modes and their slopes", "known_error": "In our tests on 14 insulators without moments, half of 62 measured slopes, all under 10 cm⁻¹ per GPa, were met within 0.4, and nine in ten within 1.1."}, "notes": ["A Grüneisen parameter is −d ln ν/d ln V, and a slope is that times the frequency over the bulk modulus, both at zero pressure and 0 K.", "Under 50 cm⁻¹ neither a Grüneisen parameter nor a slope counts as a value, since a small error in the forces can change them much.", "In our tests, two codes' Grüneisen parameters differed by up to 0.15 for lines above 170 cm⁻¹, and mostly by up to 0.4 for those from 90 to 150, and none under 90 was compared. For a line near 90 cm⁻¹ that pressure softens fast, they were −5.9 and −4.4.", "Polar modes are taken at their transverse frequencies.", "The vibrations are calculated without spin–orbit coupling, which can shift them with such heavy atoms.", "The remaining notes are on the crystal's structure and ground state.", "A real form can lie above another if it is made at high pressure or temperature. DFT can also misrank two forms, as r²SCAN puts rutile above anatase, and hcp Co above bcc.", "With spin–orbit coupling a gap in r²SCAN is usually too narrow, so it needn't be nearer the real one than the gap without."], "caution": "Some of these results are doubtful; see the notes after them.", "structure": {"cell": {"a": 5.023, "b": 11.979, "c": 5.307}, "sites": [["Bi", "4c", 0, 0.1148, 0.25], ["V", "4c", 0, 0.3935, 0.25], ["O", "8d", 0.1467, 0.3076, 0.0436], ["O", "8d", 0.2442, 0.0343, 0.9154]], "relaxed_in": "r²SCAN", "starting_structure": "a measured one from the Crystallography Open Database"}, "values": {"highest_mode_slope_cm-1_per_GPa": -2.5, "highest_mode_gruneisen_parameter": -0.24, "least_gruneisen_parameter_of_modes_from_50_cm-1": null, "modes": [{"frequency_cm-1": 19, "symmetry": "B1u", "allowed_in": "infrared", "gruneisen_parameter": null, "slope_cm-1_per_GPa": null, "kinetic_energy_and_motion": "Bi 73%, O 18%"}, {"frequency_cm-1": 33, "symmetry": "B3u", "allowed_in": "infrared", "gruneisen_parameter": null, "slope_cm-1_per_GPa": null, "kinetic_energy_and_motion": "Bi 87%"}, {"frequency_cm-1": 53, "symmetry": "B1g", "allowed_in": "Raman", "gruneisen_parameter": -0.6, "slope_cm-1_per_GPa": -0.4, "kinetic_energy_and_motion": "Bi 68%, O 16%, V 16%"}, {"frequency_cm-1": 59, "symmetry": "B3g", "allowed_in": "Raman", "gruneisen_parameter": 5.3, "slope_cm-1_per_GPa": 3.6, "kinetic_energy_and_motion": "Bi 95%"}, {"frequency_cm-1": 64, "symmetry": "B1g", "allowed_in": "Raman", "gruneisen_parameter": 3.6, "slope_cm-1_per_GPa": 2.7, "kinetic_energy_and_motion": "Bi 94%"}, {"frequency_cm-1": 72, "symmetry": "B3g", "allowed_in": "Raman", "gruneisen_parameter": 0.6, "slope_cm-1_per_GPa": 0.5, "kinetic_energy_and_motion": "Bi 81%"}, {"frequency_cm-1": 79, "symmetry": "Au", "allowed_in": "neither Raman nor infrared", "gruneisen_parameter": 4.1, "slope_cm-1_per_GPa": 3.7, "kinetic_energy_and_motion": "Bi 87%"}, {"frequency_cm-1": 84, "symmetry": "B1u", "allowed_in": "infrared", "gruneisen_parameter": 7.4, "slope_cm-1_per_GPa": 7.2, "kinetic_energy_and_motion": "O 38%, Bi 36%, V 27%; shifts VO₄ groups"}, {"frequency_cm-1": 91, "symmetry": "Ag", "allowed_in": "Raman", "gruneisen_parameter": -0.4, "slope_cm-1_per_GPa": -0.4, "kinetic_energy_and_motion": "Bi 93%"}, {"frequency_cm-1": 95, "symmetry": "B3u", "allowed_in": "infrared", "gruneisen_parameter": 3.0, "slope_cm-1_per_GPa": 3.3, "kinetic_energy_and_motion": "O 59%, V 33%; stretches Bi–O"}, {"frequency_cm-1": 104, "symmetry": "B2u", "allowed_in": "infrared", "gruneisen_parameter": null, "slope_cm-1_per_GPa": null, "kinetic_energy_and_motion": "O 39%, Bi 34%, V 27%; shifts VO₄ groups"}, {"frequency_cm-1": 106, "symmetry": "B3g", "allowed_in": "Raman", "gruneisen_parameter": 1.8, "slope_cm-1_per_GPa": 2.2, "kinetic_energy_and_motion": "O 43%, V 41%, Bi 16%; shifts VO₄ groups"}, {"frequency_cm-1": 110, "symmetry": "B1g", "allowed_in": "Raman", "gruneisen_parameter": 2.6, "slope_cm-1_per_GPa": 3.2, "kinetic_energy_and_motion": "O 38%, V 32%, Bi 30%"}, {"frequency_cm-1": 119, "symmetry": "B3u", "allowed_in": "infrared", "gruneisen_parameter": 0.5, "slope_cm-1_per_GPa": 0.7, "kinetic_energy_and_motion": "O 86%"}, {"frequency_cm-1": 128, "symmetry": "B2g", "allowed_in": "Raman", "gruneisen_parameter": 0.3, "slope_cm-1_per_GPa": 0.5, "kinetic_energy_and_motion": "Bi 95%"}, {"frequency_cm-1": 148, "symmetry": "B3u", "allowed_in": "infrared", "gruneisen_parameter": 2.4, "slope_cm-1_per_GPa": 4.0, "kinetic_energy_and_motion": "O 55%, Bi 26%, V 18%; stretches Bi–O"}, {"frequency_cm-1": 151, "symmetry": "B1g", "allowed_in": "Raman", "gruneisen_parameter": 2.8, "slope_cm-1_per_GPa": 4.8, "kinetic_energy_and_motion": "O 92%; turns VO₄ groups"}, {"frequency_cm-1": 153, "symmetry": "B3g", "allowed_in": "Raman", "gruneisen_parameter": 0.4, "slope_cm-1_per_GPa": 0.6, "kinetic_energy_and_motion": "O 78%, V 17%"}, {"frequency_cm-1": 156, "symmetry": "Ag", "allowed_in": "Raman", "gruneisen_parameter": -0.7, "slope_cm-1_per_GPa": -1.3, "kinetic_energy_and_motion": "O 85%; turns VO₄ groups"}, {"frequency_cm-1": 158, "symmetry": "B1u", "allowed_in": "infrared", "gruneisen_parameter": -1.2, "slope_cm-1_per_GPa": -2.2, "kinetic_energy_and_motion": "O 88%; turns VO₄ groups"}, {"frequency_cm-1": 171, "symmetry": "Au", "allowed_in": "neither Raman nor infrared", "gruneisen_parameter": -0.48, "slope_cm-1_per_GPa": -0.9, "kinetic_energy_and_motion": "O 88%; turns VO₄ groups"}, {"frequency_cm-1": 175, "symmetry": "B1u", "allowed_in": "infrared", "gruneisen_parameter": 0.65, "slope_cm-1_per_GPa": 1.3, "kinetic_energy_and_motion": "O 57%, V 31%; shifts VO₄ groups"}, {"frequency_cm-1": 181, "symmetry": "Au", "allowed_in": "neither Raman nor infrared", "gruneisen_parameter": 0.83, "slope_cm-1_per_GPa": 1.7, "kinetic_energy_and_motion": "O 46%, V 45%; shifts VO₄ groups"}, {"frequency_cm-1": 185, "symmetry": "B3g", "allowed_in": "Raman", "gruneisen_parameter": 3.36, "slope_cm-1_per_GPa": 7.1, "kinetic_energy_and_motion": "O 94%; turns VO₄ groups"}, {"frequency_cm-1": 186, "symmetry": "B3u", "allowed_in": "infrared", "gruneisen_parameter": -0.14, "slope_cm-1_per_GPa": -0.3, "kinetic_energy_and_motion": "O 89%; turns VO₄ groups"}, {"frequency_cm-1": 188, "symmetry": "B2g", "allowed_in": "Raman", "gruneisen_parameter": 0.57, "slope_cm-1_per_GPa": 1.2, "kinetic_energy_and_motion": "O 56%, V 39%; shifts VO₄ groups"}, {"frequency_cm-1": 189, "symmetry": "Ag", "allowed_in": "Raman", "gruneisen_parameter": 0.92, "slope_cm-1_per_GPa": 2.0, "kinetic_energy_and_motion": "O 60%, V 38%; shifts VO₄ groups"}, {"frequency_cm-1": 212, "symmetry": "B1u", "allowed_in": "infrared", "gruneisen_parameter": 2.4, "slope_cm-1_per_GPa": 5.8, "kinetic_energy_and_motion": "O 93%; turns VO₄ groups"}, {"frequency_cm-1": 214, "symmetry": "B1g", "allowed_in": "Raman", "gruneisen_parameter": 1.11, "slope_cm-1_per_GPa": 2.7, "kinetic_energy_and_motion": "O 65%, V 34%; shifts VO₄ groups"}, {"frequency_cm-1": 223, "symmetry": "B2u", "allowed_in": "infrared", "gruneisen_parameter": 0.1, "slope_cm-1_per_GPa": 0.3, "kinetic_energy_and_motion": "O 99%; turns VO₄ groups"}, {"frequency_cm-1": 244, "symmetry": "B2g", "allowed_in": "Raman", "gruneisen_parameter": 1.05, "slope_cm-1_per_GPa": 2.9, "kinetic_energy_and_motion": "O 82%, V 18%; turns VO₄ groups"}, {"frequency_cm-1": 267, "symmetry": "B1u", "allowed_in": "infrared", "gruneisen_parameter": 0.44, "slope_cm-1_per_GPa": 1.3, "kinetic_energy_and_motion": "O 83%, V 17%; bends VO₄ groups"}, {"frequency_cm-1": 281, "symmetry": "B3g", "allowed_in": "Raman", "gruneisen_parameter": 1.62, "slope_cm-1_per_GPa": 5.2, "kinetic_energy_and_motion": "O 76%, V 23%; stretches Bi–O"}, {"frequency_cm-1": 296, "symmetry": "B3u", "allowed_in": "infrared", "gruneisen_parameter": 0.85, "slope_cm-1_per_GPa": 2.9, "kinetic_energy_and_motion": "O 79%, V 21%; bends VO₄ groups"}, {"frequency_cm-1": 302, "symmetry": "Au", "allowed_in": "neither Raman nor infrared", "gruneisen_parameter": -0.07, "slope_cm-1_per_GPa": -0.2, "kinetic_energy_and_motion": "O 97%; bends VO₄ groups"}, {"frequency_cm-1": 306, "symmetry": "B1g", "allowed_in": "Raman", "gruneisen_parameter": 1.94, "slope_cm-1_per_GPa": 6.8, "kinetic_energy_and_motion": "O 82%, V 17%; turns VO₄ groups"}, {"frequency_cm-1": 314, "symmetry": "B2u", "allowed_in": "infrared", "gruneisen_parameter": 0.27, "slope_cm-1_per_GPa": 1.0, "kinetic_energy_and_motion": "O 91%; bends VO₄ groups"}, {"frequency_cm-1": 342, "symmetry": "Ag", "allowed_in": "Raman", "gruneisen_parameter": 0.28, "slope_cm-1_per_GPa": 1.1, "kinetic_energy_and_motion": "O 99%; bends VO₄ groups"}, {"frequency_cm-1": 356, "symmetry": "Ag", "allowed_in": "Raman", "gruneisen_parameter": 0.42, "slope_cm-1_per_GPa": 1.7, "kinetic_energy_and_motion": "O 99%; bends VO₄ groups"}, {"frequency_cm-1": 359, "symmetry": "B2g", "allowed_in": "Raman", "gruneisen_parameter": 0.14, "slope_cm-1_per_GPa": 0.6, "kinetic_energy_and_motion": "O 99%; bends VO₄ groups"}, {"frequency_cm-1": 370, "symmetry": "B2g", "allowed_in": "Raman", "gruneisen_parameter": 1.1, "slope_cm-1_per_GPa": 4.7, "kinetic_energy_and_motion": "O 99%; bends VO₄ groups"}, {"frequency_cm-1": 380, "symmetry": "B3g", "allowed_in": "Raman", "gruneisen_parameter": 0.0, "slope_cm-1_per_GPa": 0.0, "kinetic_energy_and_motion": "O 67%, V 33%; bends VO₄ groups"}, {"frequency_cm-1": 380, "symmetry": "B3u", "allowed_in": "infrared", "gruneisen_parameter": 0.14, "slope_cm-1_per_GPa": 0.6, "kinetic_energy_and_motion": "O 81%, V 19%; bends VO₄ groups"}, {"frequency_cm-1": 387, "symmetry": "B1g", "allowed_in": "Raman", "gruneisen_parameter": 0.23, "slope_cm-1_per_GPa": 1.0, "kinetic_energy_and_motion": "O 71%, V 29%; bends VO₄ groups"}, {"frequency_cm-1": 394, "symmetry": "B1u", "allowed_in": "infrared", "gruneisen_parameter": 0.23, "slope_cm-1_per_GPa": 1.1, "kinetic_energy_and_motion": "O 80%, V 19%; bends VO₄ groups"}, {"frequency_cm-1": 400, "symmetry": "B1g", "allowed_in": "Raman", "gruneisen_parameter": 0.47, "slope_cm-1_per_GPa": 2.1, "kinetic_energy_and_motion": "O 95%; bends VO₄ groups"}, {"frequency_cm-1": 412, "symmetry": "B3g", "allowed_in": "Raman", "gruneisen_parameter": 0.69, "slope_cm-1_per_GPa": 3.3, "kinetic_energy_and_motion": "O 94%; bends VO₄ groups"}, {"frequency_cm-1": 414, "symmetry": "Au", "allowed_in": "neither Raman nor infrared", "gruneisen_parameter": 0.89, "slope_cm-1_per_GPa": 4.2, "kinetic_energy_and_motion": "O 90%; bends VO₄ groups"}, {"frequency_cm-1": 415, "symmetry": "Ag", "allowed_in": "Raman", "gruneisen_parameter": 0.98, "slope_cm-1_per_GPa": 4.7, "kinetic_energy_and_motion": "O 92%; bends VO₄ groups"}, {"frequency_cm-1": 417, "symmetry": "B2u", "allowed_in": "infrared", "gruneisen_parameter": 0.68, "slope_cm-1_per_GPa": 3.2, "kinetic_energy_and_motion": "O 84%, V 16%; bends VO₄ groups"}, {"frequency_cm-1": 418, "symmetry": "B2g", "allowed_in": "Raman", "gruneisen_parameter": 0.94, "slope_cm-1_per_GPa": 4.5, "kinetic_energy_and_motion": "O 93%; bends VO₄ groups"}, {"frequency_cm-1": 469, "symmetry": "Au", "allowed_in": "neither Raman nor infrared", "gruneisen_parameter": 0.45, "slope_cm-1_per_GPa": 2.4, "kinetic_energy_and_motion": "O 99%; bends VO₄ groups"}, {"frequency_cm-1": 489, "symmetry": "B2u", "allowed_in": "infrared", "gruneisen_parameter": 0.6, "slope_cm-1_per_GPa": 3.3, "kinetic_energy_and_motion": "O 99%; bends VO₄ groups"}, {"frequency_cm-1": 637, "symmetry": "B1u", "allowed_in": "infrared", "gruneisen_parameter": 1.38, "slope_cm-1_per_GPa": 10.0, "kinetic_energy_and_motion": "O 57%, V 43%; stretches V–O antisymmetrically"}, {"frequency_cm-1": 638, "symmetry": "B3u", "allowed_in": "infrared", "gruneisen_parameter": 1.38, "slope_cm-1_per_GPa": 10.0, "kinetic_energy_and_motion": "O 56%, V 43%; stretches V–O antisymmetrically"}, {"frequency_cm-1": 681, "symmetry": "B3g", "allowed_in": "Raman", "gruneisen_parameter": 1.2, "slope_cm-1_per_GPa": 9.3, "kinetic_energy_and_motion": "O 69%, V 30%; stretches V–O antisymmetrically"}, {"frequency_cm-1": 682, "symmetry": "B1g", "allowed_in": "Raman", "gruneisen_parameter": 1.2, "slope_cm-1_per_GPa": 9.3, "kinetic_energy_and_motion": "O 70%, V 30%; stretches V–O antisymmetrically"}, {"frequency_cm-1": 700, "symmetry": "B2u", "allowed_in": "infrared", "gruneisen_parameter": 0.86, "slope_cm-1_per_GPa": 6.9, "kinetic_energy_and_motion": "O 78%, V 22%; stretches V–O"}, {"frequency_cm-1": 725, "symmetry": "Ag", "allowed_in": "Raman", "gruneisen_parameter": 0.84, "slope_cm-1_per_GPa": 7.0, "kinetic_energy_and_motion": "O 79%, V 20%; stretches V–O"}, {"frequency_cm-1": 741, "symmetry": "B2g", "allowed_in": "Raman", "gruneisen_parameter": 0.85, "slope_cm-1_per_GPa": 7.2, "kinetic_energy_and_motion": "O 84%, V 16%; stretches V–O"}, {"frequency_cm-1": 766, "symmetry": "Au", "allowed_in": "neither Raman nor infrared", "gruneisen_parameter": 0.81, "slope_cm-1_per_GPa": 7.1, "kinetic_energy_and_motion": "O 89%; stretches V–O"}, {"frequency_cm-1": 798, "symmetry": "B1u", "allowed_in": "infrared", "gruneisen_parameter": -0.52, "slope_cm-1_per_GPa": -4.7, "kinetic_energy_and_motion": "O 67%, V 33%; stretches V–O antisymmetrically"}, {"frequency_cm-1": 805, "symmetry": "B1g", "allowed_in": "Raman", "gruneisen_parameter": -0.48, "slope_cm-1_per_GPa": -4.4, "kinetic_energy_and_motion": "O 66%, V 33%; stretches V–O antisymmetrically"}, {"frequency_cm-1": 815, "symmetry": "B3u", "allowed_in": "infrared", "gruneisen_parameter": -0.52, "slope_cm-1_per_GPa": -4.9, "kinetic_energy_and_motion": "O 67%, V 33%; stretches V–O antisymmetrically"}, {"frequency_cm-1": 822, "symmetry": "B3g", "allowed_in": "Raman", "gruneisen_parameter": -0.5, "slope_cm-1_per_GPa": -4.7, "kinetic_energy_and_motion": "O 67%, V 33%; stretches V–O antisymmetrically"}, {"frequency_cm-1": 865, "symmetry": "B2u", "allowed_in": "infrared", "gruneisen_parameter": -0.29, "slope_cm-1_per_GPa": -2.9, "kinetic_energy_and_motion": "O 90%; stretches V–O"}, {"frequency_cm-1": 887, "symmetry": "Ag", "allowed_in": "Raman", "gruneisen_parameter": -0.28, "slope_cm-1_per_GPa": -2.8, "kinetic_energy_and_motion": "O 83%, V 16%; stretches V–O"}, {"frequency_cm-1": 891, "symmetry": "Au", "allowed_in": "neither Raman nor infrared", "gruneisen_parameter": -0.29, "slope_cm-1_per_GPa": -2.9, "kinetic_energy_and_motion": "O 79%, V 20%; stretches V–O"}, {"frequency_cm-1": 897, "symmetry": "B2g", "allowed_in": "Raman", "gruneisen_parameter": -0.24, "slope_cm-1_per_GPa": -2.5, "kinetic_energy_and_motion": "O 83%, V 17%; stretches V–O"}], "bulk_modulus_GPa": 87, "percent_change_of_axes_for_1_percent_of_volume": {"a": 0.18, "b": 0.36, "c": 0.46}}, "measured": ["Measured on BiVO4 (C2/c): bulk modulus 150 GPa."], "ground_state": {"method": "r²SCAN", "program": "dft", "energy_above_hull_meV_per_atom": 8, "magnetic_order": "none"}, "notes_on_the_results": {"notes": ["The line at 104 cm⁻¹ moves too unevenly on the two sides to have a single slope. Squeezing and stretching give Grüneisen parameters of 3.19 and 0.92. Any other figure for such a line is the mean of the two sides', and counts as no value.", "The line at 19 cm⁻¹ would turn imaginary within the range of volume, so its slope holds only close to the relaxed crystal.", "The lowest frequency is too near zero to tell whether the crystal would distort, since for such a vibration a real one under 20 cm⁻¹ can't be told from an imaginary one.", "A separate calculation of its harmonic spectrum, by frozen waves, found no imaginary mode at its own wavevectors.", "The remaining notes are on the crystal's structure and ground state.", "The crystal lies 8 meV per atom above another structure of this formula, one from the Materials Project in space group I4_1/a.", "Without spin–orbit coupling, a wide gap in r²SCAN of an oxide of Bi is typically within about 10% of the measured edge of absorption."]}, "run_times": {"this_property": ["r²SCAN relaxation in a fixed cell, 6 runs (24 atoms, 144 k-points): from 12 s (1 step) to 36 s (6 steps) on 16 vCPUs (AMD EPYC), summing to 2.8 min.", "r²SCAN DFPT Γ-point phonons with their ground state, 3 runs (24 atoms, 48 k-points): 58 to 74 s each on 16 vCPUs (AMD EPYC), summing to 3.3 min.", "Together these used 97 vCPU-minutes."]}}